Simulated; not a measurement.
{"formula": "Hg3ZrSe2Cl6", "space_group": "P2_1/c", "property": "refractive index and optical absorption", "method": {"name": "r²SCAN+rVV10 by independent particles, moved to HSE06's gap, without excitons, local fields, phonons or spin–orbit coupling", "program": "dft", "known_error": "In our tests on 54 crystals with direct gaps over 1.2 eV, it missed the refractive index measured below the gap by 3% on average, while Abbe numbers were about a quarter too high, and absorption near the edge was often only half the measured."}, "notes": ["Local fields would lower the index and the absorption most for light polarised perpendicular to its layers. In our tests on four layered semiconductors, that index less the one within the layers was 0.2 to 0.6 too high, so a large birefringence may be half the real one, and a small one many times too small or of the wrong sign. If p, d or f levels of Hg form a band edge, spin–orbit coupling mixes them, which can brighten a weak or forbidden transition, though not one that parity forbids.", "The onsets share the error of HSE06's gap. In our tests on 150 semiconductors to which it gave 1 to 4 eV, HSE06 missed the measured gap by 0.3 eV on average, and was up to about 1 eV too narrow in ionic ones.", "Coordinates of k are in the reciprocal axes of the conventional cell.", "The remaining notes are on the crystal's structure and ground state.", "The gap of a halide in r²SCAN+rVV10 is typically 25 to 35% too narrow, by our tests."], "values": {"refractive_index_at_long_wavelengths": 2.2, "electronic_permittivity": 4.84, "refractive_index_at_589_nm": 2.3, "refractive_index_at_589_nm_by_polarisation": {"nearly perpendicular to the bc plane": 2.22, "at 8° from c": 2.34, "along b": 2.35}, "birefringence_at_long_wavelengths": 0.109, "birefringence_at_589_nm": 0.129, "abbe_number": 15, "onset_of_direct_absorption_at_1_per_μm_eV": 4.06, "onset_above_band_gap_eV": 0.24, "onset_of_direct_absorption_at_10_per_μm_eV": 4.23, "direct_absorption_at_589_nm_per_μm": 0, "efficiency_of_an_ideal_solar_cell_0.5_μm_thick_by_direct_absorption_percent": 0.0}, "structure": {"cell": {"a": 6.549, "b": 7.509, "c": 13.154, "beta": 92.37}, "sites": [["Hg", "2a", 0, 0, 0], ["Hg", "4e", 0.0039, 0.1984, 0.264], ["Zr", "2d", 0.5, 0, 0.5], ["Se", "4e", 0.1885, 0.5394, 0.6699], ["Cl", "4e", 0.1784, 0.6468, 0.9411], ["Cl", "4e", 0.3508, 0.0564, 0.6666], ["Cl", "4e", 0.3637, 0.2148, 0.9319]], "relaxed_in": "r²SCAN+rVV10", "starting_structure": "a measured one from the Crystallography Open Database"}, "ground_state": {"method": "r²SCAN+rVV10", "program": "dft", "energy_above_hull_meV_per_atom": 0, "magnetic_order": "none"}, "notes_on_the_results": {"notes": ["Every transition is moved up by 0.74 eV, which makes the least direct gap 4.03 eV, as in HSE06. The band gap in HSE06 is 3.82 eV, and without phonons nothing is absorbed between the two.", "The transition across r²SCAN+rVV10's least direct gap, at the zone-boundary point k = (0, 0.5, 0.5), is weak: its Kane energy 2|p|²/m is 0.32 eV, as a mean over polarisations. Several states lie at each end, and the Kane energy is summed over those at one end. The first transition at that point whose mean Kane energy is 1 eV or more lies 0.51 eV higher.", "The polarisations' onsets lie close together: their spread, from where one reaches 1 per μm to where all do, is 0.05 eV.", "Up to 11 eV, the mean ε₂, smoothed by 0.1 eV, has peaks of 9.3 at 5.2 eV and 4.7 at 7.8 eV."]}, "run_times": {"this_property": ["HSE06 single point with band energies (24 atoms, 8 k-points, bands at 7 k-points): 58 s on 16 vCPUs (AMD EPYC).", "r²SCAN+rVV10 single point with independent-particle optics (24 atoms, 30 k-points, 272 bands, k·p interpolation between the k-points): 67 s on 16 vCPUs (AMD EPYC).", "r²SCAN+rVV10 single point with independent-particle optics (24 atoms, 30 k-points, 1 k-point for the optics, 60 empty bands): 34 s on 16 vCPUs (AMD EPYC).", "Together these used 42 vCPU-minutes."]}}